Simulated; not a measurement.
{"formula": "VFe2Ru", "space_group": "F-43m", "property": "relaxed structure and formation energy", "method": {"name": "r²SCAN", "program": "dft", "known_error": "On magnetic metals in our tests, it missed measured formation enthalpies by 0.08 eV per atom and volumes by 2% on average. Its competing phases and elements may have used any of our builds. Put on one zero, their energies agreed within 0.13 meV per atom in nine of ten, but about one magnetic run in fifty ended in another state."}, "notes": ["A learned potential took the relaxation's first steps, and DFT finished it. No distortion of lower symmetry was looked for, except any that an order of spins or orbitals brings, so the crystal may be unstable against one.", "The hull is built from a list of measured and predicted phases of these elements, in the same method. Most of those were relaxed by a learned potential and then loosely by DFT, which in a few left the potential's cell as it was.", "In our tests the cohesive energies of 22 transition metals missed by 0.4 eV per atom on average, and a compound carries its elements' errors in proportion.", "The states at the Fermi level are averaged over about 0.1 eV.", "A label such as Fe1 counts that element's sites, in the structure's order.", "The formation energy is relative to bcc V, ferromagnetic bcc Fe and hcp Ru.", "Our list of phases has no other structure of this formula, so none was compared.", "r²SCAN puts the magnetic metals Cr, Fe and Co too low in energy beside many of their compounds, so one that has been made can seem unstable, most of all where that element is among its competing phases. In our tests, the formation energies of CoSb, Co₂P, Zr₂Co, HfCo₂, FeGe, FeSi and Cr₃Si lay about 0.1 to 0.2 eV per atom above measured ones, but those of Pt's alloys with Cr or Fe (CrPt₃, FePt, FePt₃ and Fe₃Pt) lay about as far below.", "The calculation leaves out spin–orbit coupling, which is strong on Ru, and can change or remove the moments, and with them the order and any gap.", "r²SCAN can give a metal moments that are too large, or that the real one lacks, and can choose the wrong order."], "structure": {"cell": {"a": 5.872}, "sites": [["V", "4a", 0, 0, 0], ["Fe", "4b", 0.5, 0.5, 0.5], ["Fe", "4c", 0.25, 0.25, 0.25], ["Ru", "4d", 0.75, 0.75, 0.75]], "relaxed_in": "r²SCAN", "before_relaxation": {"source": "a calculated one from the Open Quantum Materials Database", "space_group": "F-43m", "cell": {"a": 5.761}, "sites": [["V", "4a", 0, 0, 0], ["Fe", "4b", 0.5, 0.5, 0.5], ["Fe", "4c", 0.25, 0.25, 0.25], ["Ru", "4d", 0.75, 0.75, 0.75]]}}, "values": {"formation_energy_eV_per_atom": -0.141, "energy_above_hull_meV_per_atom": 36, "cohesive_energy_eV_per_atom": 5.22, "band_gap_eV": 0.0, "states_at_fermi_level_per_eV_per_atom": 0.36, "unenhanced_sommerfeld_coefficient_mJ_per_K2_per_mol_of_atoms": 0.85, "density_g_per_cm3": 8.65, "volume_Å3_per_atom": 12.65, "magnetic_order": "ferrimagnetic", "kind_of_order_is_decided_in_this_method": true, "net_moment_μB_per_formula_unit": 4.88, "dimensions_of_bonding": 3, "is_polar": false, "nearest_neighbours_Å": {"Fe–Fe": 2.54, "V–Fe": 2.54, "V–Ru": 2.54}, "neighbours": {"V": "10 Fe (4 at 2.54 and 6 at 2.94 Å) and 4 Ru at 2.54 Å", "Fe1": "4 Fe at 2.54 Å, 4 Ru at 2.54 Å and 6 V at 2.94 Å", "Fe2": "4 Fe at 2.54 Å, 4 V at 2.54 Å and 6 Ru at 2.94 Å", "Ru": "4 V at 2.54 Å and 10 Fe (4 at 2.54 and 6 at 2.94 Å)"}, "lowest_mixture_of_other_formulas": [{"formula": "VFe7", "space_group": "I4/mmm", "share_of_atoms": 0.462, "formation_energy_eV_per_atom": -0.08, "structure_is_from": "our own calculations"}, {"formula": "VFeRu2", "space_group": "Fm-3m", "share_of_atoms": 0.385, "formation_energy_eV_per_atom": -0.219, "structure_is_from": "the Materials Project"}, {"formula": "V5Ru3", "space_group": "Cmmm", "share_of_atoms": 0.154, "formation_energy_eV_per_atom": -0.367, "structure_is_from": "Alexandria"}], "energy_above_that_mixture_meV_per_atom": 36}, "run_times": {"relaxation_and_ground_state": ["The learned potential PET-OMat, first guess at the structure, which DFT may not use (4 atoms): 9 s on 4 vCPUs (AMD EPYC).", "r²SCAN single point (4 atoms, 6×6×6 k-mesh, spin-polarised): 10 s on 4 vCPUs (AMD EPYC).", "r²SCAN relaxation (4 atoms, 9×9×9 k-mesh, spin-polarised, 5 steps): 12 s on 4 vCPUs (AMD EPYC).", "r²SCAN relaxation, 4 runs (spin-polarised): from 11 s (4 atoms, 16×16×16 k-mesh, 5 steps) to 22 s (8 atoms, 392 k-points, 7 steps) on 16 vCPUs (AMD EPYC), summing to 59 s.", "r²SCAN single point, 8 runs: from 6 s (4 atoms, 1,024 k-points, light settings) to 28 s (8 atoms, 864 k-points, spin-polarised) on 4 vCPUs (AMD EPYC), summing to 1.8 min.", "r²SCAN single point, 4 runs (16 atoms, 256 k-points, spin-polarised, light settings): 15 to 33 s each on 16 vCPUs (AMD EPYC), summing to 97 s.", "r²SCAN single point with band energies (4 atoms, 16×16×16 k-mesh, bands at 145 k-points, spin-polarised): 21 s on 4 vCPUs (AMD EPYC).", "Together these used 52 vCPU-minutes."]}}